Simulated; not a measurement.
{"material": "amorphous SiO₂/largely crystalline HfO₂ with an oxide layer of Sm, at 3.6×10¹⁴ cations/cm²", "family": "thinner and thicker dipole layers between amorphous silica and largely crystalline hafnia", "design": {"dopant": "Sm", "codopant": null, "share": 50, "cations": 4}, "added_cations_1e14_per_cm2": {"Sm": 3.63}, "method": "Learned potentials made this structure. NEP89 quenched the two films, and PET-MAD relaxed them, and then, with every mass set to 25 u, melted the middle of the stack at 5000 K, held it at 3200 K for 4.5 ps, cooled it to 1400 K in 9 ps and then to 100 K, and relaxed it. r²SCAN in our DFT code at 500 eV (PAW, Γ point, dipole correction) then relaxed it for up to 12 steps, towards 0.12 eV/Å. Atoms tagged 0 stayed where the potentials put them, and those tagged 2 moved as one body. The undoped stacks' and crystalline oxides' values were calculated beforehand in our DFT code, with the same PAW files. A threshold shift is the vacuum step of a blank, which is the same stack with a layer of HfO₂, less this stack's. The learned potential is poor for open 4f shells, so it melted Y in place of Sm, and only the DFT relaxation tells the two apart. There Sm is trivalent, with its 4f electrons held in the core, so their levels are left out of the gap. The blank's layer has as many cations as this one. What HSE06 adds to the blank is taken from a blank with eight. No cell was tested for whether bonds still join the silica to the hafnia.", "check_against_measurements": "At this dose the method failed its check. With La, Al and Y, mean shifts from the blank were 0.165 V off, where predicting no shift gives 0.166, though the three came out in the measured order. From the stack with no layer, which wasn't the check's zero, they were 0.05 V off. The measured values were interpolated or scaled from other doses, and the other elements and quantities are unchecked at this one. No measured shift was compared for Sm.", "limits": "There is no silicon channel, gate metal or fixed charge, and the layer was put at the interface by hand. The potentials have no explicit long-range electrostatics. PET-MAD's energies favour large dipoles more than r²SCAN's do, so it probably exaggerates differences between layers. The slab's free faces can set its gap. The melt's height is fixed by an assumed volume for each oxide, which the added thickness mostly repeats.", "note": "This is one small glass. Its step scatters from glass to glass by 0.6 to 1.2 V, depending on the layer, so only the mean of many is a prediction. A state's shares are as our DFT code divides it among the atoms, and another division would give other shares.", "caution": "Some of these results are doubtful; see the notes after them.", "zero_of_the_shifts": "The blank only adds HfO₂ to HfO₂, which should shift nothing, yet its vacuum step lies 0.21 ± 0.05 V from that of the stack with no layer, for an unknown cause. So the zero of these shifts is unsure by about that much, and those from the blank were mostly more negative than the measured ones.", "threshold_shift_of_all_cells_V": {"mean": -0.344, "standard_error": 0.074, "cells": 128, "mean_from_the_stack_with_no_layer": -0.13}, "r2SCAN": {"vacuum_step_hafnia_less_silica_eV": 0.235, "slab_gap_eV": 3.347, "highest_filled_state_shares": {"Si": 0.02, "O": 0.95, "Hf": 0.03, "Sm": 0.0}, "lowest_empty_state_shares": {"Si": 0.37, "O": 0.61, "Hf": 0.0, "Sm": 0.01}, "threshold_shift_V": -0.901, "largest_force_left_eV_per_angstrom": 0.176, "dopants": {"Sm": {"effective_coordination_number": 4.73, "oxygen_bond_angstrom": 2.285, "share_of_its_oxygens_on_Si": 0.71, "share_of_its_oxygens_on_Hf": 0.47}}, "Si_O_Si_bridges": 41, "oxygens_on_one_Si": 13, "O_O_bonds": 0}, "structure_from_the_learned_potentials": {"cell_angstrom": [10.5, 10.5, 28.0], "elements": "Si O Si O O O O O O Si O O Si O O O Si O O O Si O O O Si O O O O O Si O Si Si Si Si Si Si O O O O O Si Si O O O Si O O Si O Si Si O O Si O Si O O O O Si O O O O O Si O O O O Hf O O O O Hf O O Hf O Hf Hf O O O O O Hf O Hf O Hf O Hf Hf Hf O Hf O Hf O Hf O Hf O O Hf O O Hf O Hf O O O O O O Hf Hf Hf Hf O O O O Hf O O O O O O O O O Hf O O O O O Sm Sm Sm O O Sm O", "tags": "1101011001111011100000001111101011110001110010010010100110011011100100011222211212221212111121121112121222112221121122111211122112222222111122121111111111", "positions_angstrom": [[10.283, 5.589, 15.443], [0.125, 4.023, 15.835], [9.562, 9.841, 6.492], [9.78, 7.373, 9.007], [8.583, 8.67, 5.884], [0.826, 6.835, 15.141], [2.893, 1.482, 11.67], [3.155, 3.699, 8.047], [9.185, 4.072, 5.787], [3.519, 5.157, 11.589], [3.698, 9.69, 10.352], [1.841, 9.69, 12.251], [8.223, 7.365, 9.283], [2.905, 9.26, 7.78], [4.369, 10.241, 12.925], [6.405, 3.207, 10.238], [2.48, 9.272, 9.333], [1.441, 1.63, 7.483], [7.373, 2.01, 5.967], [2.531, 6.176, 7.497], [7.741, 3.559, 6.418], [5.068, 5.57, 7.777], [2.299, 7.861, 5.556], [6.284, 1.317, 8.238], [3.271, 10.42, 11.752], [0.91, 2.814, 9.672], [10.183, 8.832, 11.088], [5.83, 1.926, 12.305], [10.405, 1.05, 11.486], [8.574, 0.166, 7.509], [7.686, 0.957, 15.067], [7.752, 3.458, 8.074], [5.094, 1.133, 13.504], [7.259, 2.389, 9.163], [6.164, 3.45, 11.837], [10.091, 2.382, 10.561], [7.122, 0.737, 6.982], [2.515, 6.272, 5.879], [0.587, 4.054, 7.502], [3.904, 2.18, 13.96], [9.769, 3.504, 11.664], [3.467, 5.409, 9.952], [2.121, 0.061, 5.579], [1.067, 1.28, 5.914], [0.339, 7.506, 10.313], [4.037, 5.784, 5.402], [10.129, 0.573, 5.579], [1.322, 10.348, 9.732], [3.575, 5.255, 8.331], [0.416, 9.106, 7.004], [9.625, 6.196, 16.858], [7.108, 8.424, 6.583], [0.252, 6.269, 11.259], [5.492, 5.781, 6.216], [1.964, 9.177, 6.454], [7.651, 6.701, 10.549], [6.163, 0.601, 14.559], [1.657, 3.068, 8.219], [7.347, 8.009, 8.142], [2.598, 2.528, 12.947], [8.88, 0.771, 14.041], [6.373, 9.893, 6.423], [3.231, 6.496, 12.429], [2.573, 3.969, 12.183], [0.604, 10.157, 11.194], [0.985, 2.749, 5.205], [1.237, 5.369, 5.331], [8.694, 1.913, 9.797], [6.233, 7.219, 5.95], [6.572, 4.59, 5.89], [0.334, 4.105, 5.902], [1.812, 7.844, 9.735], [2.291, 9.139, 16.89], [2.354, 8.15, 20.975], [0.591, 3.217, 22.79], [4.103, 7.037, 21.262], [5.848, 5.63, 20.776], [0.814, 1.594, 19.132], [4.035, 1.499, 19.174], [7.607, 0.41, 22.727], [5.818, 0.016, 18.632], [4.099, 3.221, 22.788], [0.597, 0.408, 22.733], [4.096, 1.786, 21.263], [9.34, 8.859, 17.056], [0.603, 7.034, 21.268], [9.367, 5.429, 18.741], [7.594, 3.22, 22.786], [7.753, 4.199, 18.54], [7.725, 2.63, 15.317], [7.334, 7.221, 15.334], [4.125, 6.733, 19.132], [9.345, 4.369, 22.363], [9.406, 5.298, 14.116], [5.898, 5.29, 18.685], [2.341, 0.373, 20.778], [9.178, 0.092, 18.41], [4.119, 7.302, 15.274], [7.41, 2.554, 17.321], [2.345, 4.369, 22.363], [2.298, 0.118, 18.616], [5.846, 2.901, 20.968], [0.65, 7.98, 17.381], [4.095, 5.66, 22.729], [0.593, 1.783, 21.261], [4.109, 8.469, 22.79], [7.447, 8.037, 17.164], [0.469, 6.851, 19.118], [5.848, 4.37, 22.357], [7.602, 8.469, 22.788], [5.853, 8.153, 20.966], [4.007, 7.965, 17.372], [0.549, 4.284, 18.749], [9.346, 5.629, 20.782], [2.436, 5.323, 18.709], [5.641, 1.486, 17.221], [9.356, 9.622, 22.359], [9.356, 8.151, 20.975], [4.197, 4.182, 19.042], [4.007, 9.468, 18.838], [9.475, 1.993, 17.406], [0.607, 8.466, 22.795], [1.264, 2.314, 13.757], [4.088, 2.75, 17.58], [0.838, 2.78, 17.402], [7.598, 1.785, 21.257], [5.856, 9.619, 22.358], [7.671, 6.74, 18.96], [5.738, 9.112, 17.077], [5.85, 0.377, 20.776], [7.594, 5.662, 22.735], [7.602, 7.036, 21.262], [4.099, 0.41, 22.732], [2.344, 2.897, 20.978], [9.351, 0.376, 20.772], [2.339, 5.625, 20.78], [0.526, 9.58, 18.708], [7.562, 9.443, 18.858], [5.728, 6.594, 17.224], [7.832, 0.377, 16.584], [0.597, 5.658, 22.74], [2.354, 9.619, 22.363], [7.516, 1.461, 19.102], [9.345, 2.904, 20.97], [2.543, 4.003, 17.146], [5.009, 4.591, 11.967], [5.736, 4.015, 16.937], [9.674, 2.81, 13.911], [5.804, 5.886, 15.193], [2.499, 7.668, 13.996], [2.327, 6.687, 17.332], [2.431, 1.478, 17.092], [8.901, 5.483, 12.052], [7.348, 4.072, 12.706]]}, "structure_after_r2SCAN": {"cell_angstrom": [10.5, 10.5, 28.0], "elements": "Si O Si O O O O O O Si O O Si O O O Si O O O Si O O O Si O O O O O Si O Si Si Si Si Si Si O O O O O Si Si O O O Si O O Si O Si Si O O Si O Si O O O O Si O O O O O Si O O O O Hf O O O O Hf O O Hf O Hf Hf O O O O O Hf O Hf O Hf O Hf Hf Hf O Hf O Hf O Hf O Hf O O Hf O O Hf O Hf O O O O O O Hf Hf Hf Hf O O O O Hf O O O O O O O O O Hf O O O O O Sm Sm Sm O O Sm O", "tags": "1101011001111011100000001111101011110001110010010010100110011011100100011222211212221212111121121112121222112221121122111211122112222222111122121111111111", "positions_angstrom": [[10.649, 5.088, 15.344], [0.529, 3.552, 15.734], [9.562, 9.841, 6.492], [9.738, 7.416, 9.022], [8.583, 8.67, 5.884], [1.151, 6.364, 15.067], [3.169, 1.486, 11.566], [3.155, 3.699, 8.047], [9.185, 4.072, 5.787], [3.502, 5.067, 11.581], [3.737, 9.631, 10.285], [1.911, 9.768, 12.189], [8.184, 7.372, 9.317], [2.905, 9.26, 7.78], [4.479, 10.14, 12.815], [6.557, 3.24, 10.248], [2.474, 9.256, 9.325], [1.441, 1.63, 7.483], [7.373, 2.01, 5.967], [2.531, 6.176, 7.497], [7.741, 3.559, 6.418], [5.068, 5.57, 7.777], [2.299, 7.861, 5.556], [6.284, 1.317, 8.238], [3.362, 10.39, 11.677], [0.924, 2.839, 9.665], [10.22, 8.872, 11.084], [6.086, 1.781, 12.185], [10.488, 1.123, 11.466], [8.574, 0.166, 7.509], [8.004, 0.423, 14.766], [7.752, 3.458, 8.074], [5.347, 0.95, 13.367], [7.3, 2.362, 9.15], [6.208, 3.37, 11.827], [10.074, 2.4, 10.486], [7.122, 0.737, 6.982], [2.515, 6.272, 5.879], [0.587, 4.054, 7.502], [4.252, 2.097, 13.872], [9.629, 3.502, 11.552], [3.438, 5.346, 9.943], [2.121, 0.061, 5.579], [1.067, 1.28, 5.914], [0.321, 7.522, 10.312], [4.037, 5.784, 5.402], [10.129, 0.573, 5.579], [1.341, 10.363, 9.706], [3.575, 5.255, 8.331], [0.416, 9.106, 7.004], [9.906, 5.7, 16.698], [7.108, 8.424, 6.583], [0.223, 6.263, 11.224], [5.492, 5.781, 6.216], [1.964, 9.177, 6.454], [7.605, 6.756, 10.593], [6.417, 0.256, 14.313], [1.657, 3.068, 8.219], [7.347, 8.009, 8.142], [2.865, 2.402, 12.933], [9.111, 0.241, 13.651], [6.373, 9.893, 6.423], [3.292, 6.438, 12.341], [2.582, 3.883, 12.288], [0.65, 10.188, 11.189], [0.985, 2.749, 5.205], [1.237, 5.369, 5.331], [8.746, 1.819, 9.692], [6.233, 7.219, 5.95], [6.572, 4.59, 5.89], [0.334, 4.105, 5.902], [1.788, 7.837, 9.703], [2.735, 8.499, 16.496], [2.813, 7.495, 20.722], [1.05, 2.561, 22.537], [4.562, 6.381, 21.008], [6.307, 4.975, 20.523], [1.238, 0.959, 18.858], [4.459, 0.872, 18.92], [8.066, -0.246, 22.474], [6.296, -0.623, 18.371], [4.558, 2.565, 22.535], [1.056, -0.248, 22.48], [4.556, 1.13, 21.01], [9.828, 8.329, 16.769], [1.062, 6.378, 21.015], [9.802, 4.785, 18.527], [8.054, 2.564, 22.533], [8.205, 3.563, 18.287], [8.105, 2.089, 15.071], [7.779, 6.671, 14.942], [4.619, 6.086, 18.865], [9.804, 3.714, 22.11], [9.73, 4.77, 14.078], [6.356, 4.69, 18.435], [2.8, -0.282, 20.525], [9.668, -0.519, 18.156], [4.566, 6.749, 15.082], [7.857, 1.936, 17.087], [2.804, 3.713, 22.11], [2.771, -0.474, 18.37], [6.306, 2.246, 20.715], [1.092, 7.368, 17.172], [4.554, 5.005, 22.476], [1.052, 1.128, 21.008], [4.568, 7.813, 22.537], [7.944, 7.422, 16.85], [0.925, 6.196, 18.875], [6.307, 3.715, 22.104], [8.061, 7.814, 22.535], [6.312, 7.498, 20.713], [4.513, 7.325, 17.135], [0.99, 3.642, 18.507], [9.805, 4.974, 20.529], [2.876, 4.695, 18.464], [6.093, 0.887, 17.02], [9.815, 8.966, 22.106], [9.815, 7.496, 20.721], [4.647, 3.559, 18.798], [4.449, 8.845, 18.546], [9.933, 1.339, 17.076], [1.066, 7.811, 22.542], [1.642, 1.889, 13.781], [4.534, 2.153, 17.341], [1.277, 2.166, 17.136], [8.057, 1.13, 21.004], [6.315, 8.963, 22.105], [8.121, 6.104, 18.761], [6.217, 8.498, 16.812], [6.309, -0.279, 20.523], [8.053, 5.006, 22.482], [8.062, 6.381, 21.009], [4.558, -0.246, 22.478], [2.803, 2.242, 20.725], [9.81, -0.279, 20.518], [2.798, 4.97, 20.527], [1.028, 8.949, 18.474], [8.049, 8.811, 18.54], [6.266, 6.011, 16.971], [8.209, -0.215, 16.241], [1.056, 5.003, 22.487], [2.813, 8.964, 22.11], [8.006, 0.811, 18.831], [9.804, 2.248, 20.716], [2.986, 3.397, 16.895], [4.952, 4.376, 11.878], [6.167, 3.415, 16.692], [9.992, 2.384, 13.68], [6.206, 5.202, 14.86], [2.831, 7.577, 14.149], [2.792, 6.098, 17.125], [2.883, 0.863, 16.83], [8.887, 5.581, 12.264], [7.199, 4.12, 12.845]]}, "notes_on_the_results": {"known_limit": "Where our DFT code holds a lanthanide's 4f shell in the core, it uses pslibrary's PAW files with an added f projector. That projector was set by agreement with VASP, so a repeat in VASP isn't wholly independent. "}, "run_times": ["melt and quench of 2 cells with the learned potential PET-MAD, 64 runs (154 atoms): 2,962 to 6,970 s each on 4 vCPUs (AMD EPYC).", "r²SCAN relaxation in our DFT code, 128 runs (154 atoms): 125 to 928 s each on 16 vCPUs (AMD EPYC, Intel Xeon).", "HSE06 single point in our DFT code, 4 runs (154 atoms): 391 to 704 s each on 16 vCPUs (AMD EPYC, Intel Xeon)."]}